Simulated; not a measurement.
{"formula": "Th5Pb4", "space_group": "P6_3/mcm", "property": "relaxed structure and formation energy", "method": {"name": "r²SCAN", "program": "our DFT code", "known_error": "On alloys and other crystals with few anions or none in our tests, it missed measured formation enthalpies by 0.05 eV per atom and volumes by 1.5% on average. Its competing phases and elements may have used any of our builds. Put on one zero, their energies agreed within 0.13 meV per atom in nine of ten, but about one magnetic run in fifty ended in another state."}, "notes": ["A learned potential took the relaxation's first steps, and DFT finished it. No distortion of lower symmetry was looked for, except any that an order of spins or orbitals brings, so the crystal may be unstable against one.", "The values with spin–orbit coupling rest on a further run, with no atom moved. All the others leave it out. In our tests on ThN and ThTe, the coupling raised the formation energy by 0.01 eV per atom in our DFT code, but by 0.06 and 0.03 in VASP.", "The hull is built from a list of measured and predicted phases of these elements, in the same method. Most of those were relaxed by a learned potential and then loosely by DFT, which in a few left the potential's cell as it was.", "In our tests the cohesive energies of Th to Cm missed by up to 1 eV per atom.", "Without spin–orbit coupling, which lowers free atoms of Tl, Pb, Bi and Po, the cohesive energy is too high.", "The states at the Fermi level are averaged over about 0.1 eV.", "A label such as Th1 counts that element's sites, in the structure's order.", "The formation energy is relative to fcc Th and fcc Pb.", "Thorium has no stable isotope, so this crystal is radioactive."], "caution": "Some of these results are doubtful; see the notes after them.", "values": {"formation_energy_eV_per_atom": -0.502, "energy_above_hull_meV_per_atom": 0, "cohesive_energy_eV_per_atom": 5.06, "band_gap_eV": 0.0, "states_at_fermi_level_per_eV_per_atom": 0.64, "unenhanced_sommerfeld_coefficient_mJ_per_K2_per_mol_of_atoms": 1.5, "density_g_per_cm3": 11.88, "volume_Å3_per_atom": 30.9, "magnetic_order": "none", "formation_energy_with_spin_orbit_eV_per_atom": -0.541, "band_gap_with_spin_orbit_eV": 0.0, "states_at_fermi_level_with_spin_orbit_per_eV_per_atom": 0.63, "dimensions_of_bonding": 3, "is_polar": false, "nearest_neighbours_Å": {"Th–Pb": 3.21, "Th–Th": 3.32}, "neighbours": {"Th1": "8 Th (2 at 3.32 and 6 at 3.94 Å) and 6 Pb at 3.49 Å", "Th2": "7 Pb at 3.21 to 3.47 Å and 4 Th at 3.94 Å", "Pb1": "6 Th at 3.21 Å and 2 Pb at 3.32 Å", "Pb2": "9 Th at 3.34 to 3.49 Å"}, "lowest_mixture_of_other_formulas": [{"formula": "Th3Pb2", "space_group": "P4/mbm", "share_of_atoms": 0.556, "formation_energy_eV_per_atom": -0.416, "structure_is_by_analogy": true}, {"formula": "ThPb", "space_group": "Fm-3m", "share_of_atoms": 0.444, "formation_energy_eV_per_atom": -0.485, "structure_is_by_analogy": true}], "energy_above_that_mixture_meV_per_atom": -55}, "structure": {"cell": {"a": 9.833, "c": 6.643}, "sites": [["Th", "4d", "1/3", "2/3", 0], ["Th", "6g", 0.2796, 0, 0.25], ["Pb", "2b", 0, 0, 0], ["Pb", "6g", 0.6192, 0, 0.25]], "relaxed_in": "r²SCAN", "before_relaxation": {"source": "a calculated one from the Materials Project", "space_group": "P6_3/mcm", "cell": {"a": 9.841, "c": 6.621}, "sites": [["Th", "4d", "1/3", "2/3", 0], ["Th", "6g", 0.2809, 0, 0.25], ["Pb", "2b", 0, 0, 0], ["Pb", "6g", 0.6197, 0, 0.25]]}}, "notes_on_the_results": {"notes": ["Learned potentials relaxed some other structures of this formula and put them higher, and DFT didn't calculate them, so one may still be lower. The nearest is in space group Pnma, and is estimated to lie about 50 meV per atom higher.", "The relaxed crystal is itself among the listed phases, one from the Materials Project, and the Materials Project or the COD lists a sample in its space group.", "No lower state came from starting with parallel or opposed spins."]}, "run_times": {"relaxation_and_ground_state": ["Our DFT code, r²SCAN single point, 2 runs (18 atoms): 27 s (96 k-points, light settings) and 65 s (36 k-points, spin-polarised) on 4 vCPUs (AMD EPYC).", "Our DFT code, r²SCAN single point, 9 runs: from 14 s (18 atoms, 200 k-points) to 59 s (36 atoms, 48 k-points, spin-polarised, light settings) on 16 vCPUs (AMD EPYC), summing to 3.8 min.", "Our DFT code, r²SCAN relaxation, 2 runs (18 atoms): 22 s (200 k-points, 4 steps) and 25 s (96 k-points, 5 steps) on 16 vCPUs (AMD EPYC).", "Our DFT code, r²SCAN single point with band energies (18 atoms, 96 k-points, bands at 68 k-points): 26 s on 16 vCPUs (AMD EPYC).", "Our DFT code, r²SCAN single point with density of states (18 atoms, 45 k-points, 360-point k-mesh for the density of states): 18 s on 16 vCPUs (AMD EPYC).", "Our DFT code, r²SCAN+SOC single point with density of states (18 atoms, 45 k-points, 360-point k-mesh for the density of states): 52 s on 16 vCPUs (AMD EPYC).", "Together these used 1.8 vCPU-hours."]}}